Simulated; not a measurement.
{"formula": "Sc12Ni5Al", "space_group": "Immm", "property": "relaxed structure and formation energy", "method": {"name": "r²SCAN", "program": "dft", "known_error": "On alloys and other crystals with few anions or none in our tests, it missed measured formation enthalpies by 0.05 eV per atom and volumes by 1.5% on average. Its competing phases and elements may have used any of our builds. Put on one zero, their energies agreed within 0.13 meV per atom in nine of ten, but about one magnetic run in fifty ended in another state."}, "notes": ["A learned potential took the relaxation's first steps, and DFT finished it. No distortion of lower symmetry was looked for, except any that an order of spins or orbitals brings, so the crystal may be unstable against one.", "The hull is built from a list of measured and predicted phases of these elements, in the same method. Most of those were relaxed by a learned potential and then loosely by DFT, which in a few left the potential's cell as it was.", "In our tests the cohesive energies of 22 transition metals missed by 0.4 eV per atom on average, and a compound carries its elements' errors in proportion.", "The states at the Fermi level are averaged over about 0.1 eV.", "A label such as Sc1 counts that element's sites, in the structure's order.", "The formation energy is relative to hcp Sc (ferromagnetic in r²SCAN, unlike the real metal; the moments lower that metal by about 40 meV per Sc atom), ferromagnetic fcc Ni and fcc Al.", "Our list of phases has no other structure of this formula, so none was compared."], "structure": {"cell": {"a": 8.687, "b": 8.768, "c": 9.187}, "sites": [["Sc", "8l", 0, 0.1942, 0.2233], ["Sc", "8m", 0.299, 0, 0.325], ["Sc", "8n", 0.2862, 0.1836, 0], ["Ni", "2a", 0, 0, 0], ["Ni", "4g", 0, 0.3547, 0], ["Ni", "4j", 0.5, 0, 0.1275], ["Al", "2c", 0.5, 0.5, 0]], "relaxed_in": "r²SCAN", "before_relaxation": {"source": "a calculated one from the Alexandria database", "space_group": "Immm", "cell": {"a": 8.723, "b": 8.757, "c": 9.235}, "sites": [["Sc", "8l", 0, 0.1939, 0.2265], ["Sc", "8m", 0.2974, 0, 0.3244], ["Sc", "8n", 0.2834, 0.1831, 0], ["Ni", "2a", 0, 0, 0], ["Ni", "4g", 0, 0.3538, 0], ["Ni", "4j", 0.5, 0, 0.1281], ["Al", "2c", 0.5, 0.5, 0]]}}, "values": {"formation_energy_eV_per_atom": -0.347, "energy_above_hull_meV_per_atom": 4, "cohesive_energy_eV_per_atom": 4.52, "band_gap_eV": 0.0, "states_at_fermi_level_per_eV_per_atom": 0.93, "unenhanced_sommerfeld_coefficient_mJ_per_K2_per_mol_of_atoms": 2.19, "density_g_per_cm3": 4.08, "volume_Å3_per_atom": 19.44, "magnetic_order": "none", "dimensions_of_bonding": 3, "is_polar": false, "nearest_neighbours_Å": {"Ni–Ni": 2.34, "Sc–Ni": 2.49, "Sc–Al": 3.05}, "neighbours": {"Sc1": "3 Ni (1 at 2.49, 1 at 2.67 and 1 at 3.01 Å, the nearest two 74° apart), 1 Al at 3.06 Å and 9 Sc at 3.22 to 3.41 Å", "Sc2": "3 Ni (1 at 2.52 and 2 at 2.69 Å), 1 Al at 3.05 Å and 10 Sc at 3.22 to 3.49 Å", "Sc3": "4 Ni (2 at 2.72, 1 at 2.90 and 1 at 2.96 Å), 9 Sc at 3.22 to 3.39 Å and 1 Al at 3.34 Å", "Ni1": "8 Sc (4 at 2.67 and 4 at 2.96 Å)", "Ni2": "8 Sc (2 at 2.49, 4 at 2.69 and 2 at 2.90 Å) and 1 Ni at 2.55 Å", "Ni3": "1 Ni at 2.34 Å and 8 Sc (2 at 2.52, 4 at 2.72 and 2 at 3.01 Å)", "Al": "12 Sc (4 at 3.05, 4 at 3.06 and 4 at 3.34 Å) [icosahedron]"}, "lowest_mixture_of_other_formulas": [{"formula": "Sc2Ni", "space_group": "Pnma", "share_of_atoms": 0.5, "formation_energy_eV_per_atom": -0.337, "structure_is_by_analogy": true}, {"formula": "Sc6Ni2Al", "space_group": "Immm", "share_of_atoms": 0.5, "formation_energy_eV_per_atom": -0.366, "structure_is_from": "Alexandria"}], "energy_above_that_mixture_meV_per_atom": 4}, "notes_on_the_results": {"notes": ["The relaxed crystal is itself among the listed phases, one from Alexandria.", "No lower state came from starting with parallel or opposed spins. The first, coarse run had moments, which died in the relaxation."]}, "run_times": {"relaxation_and_ground_state": ["The learned potential PET-OMat, first guess at the structure, which DFT may not use (18 atoms): 8 s on 4 vCPUs (AMD EPYC).", "r²SCAN single point, 4 runs (18 atoms): from 24 s (5×5×5 k-mesh, light settings) to 3.8 min (256 k-points) on 4 vCPUs, summing to 5.5 min.", "r²SCAN single point, 15 runs (light settings): from 12 s (18 atoms, 192 k-points) to 77 s (36 atoms, 72 k-points, spin-polarised) on 16 vCPUs (AMD EPYC), summing to 7.7 min.", "r²SCAN relaxation (18 atoms, 108 k-points, spin-polarised, 6 steps): 7.4 min on 4 vCPUs (Intel Xeon Platinum 8175M).", "r²SCAN relaxation (18 atoms, 108 k-points, spin-polarised, 6 steps): 6 s on one H100 GPU.", "r²SCAN single point with band energies (18 atoms, 5×5×5 k-mesh, bands at 153 k-points): 3 s on one H100 GPU.", "Together these used 2.9 vCPU-hours and 9 s of an H100."]}}